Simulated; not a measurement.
{"formula": "K4Nb2S11", "space_group": "Pca2_1", "property": "the gap in a hybrid made for molecules, with unscreened exchange at long range", "method": {"name": "a long-range corrected hybrid, starting from the crystal as relaxed in r²SCAN+rVV10", "program": "dft", "settings": {"hybrid": "LC-wPBE"}, "run_in": "LC-ωPBE", "as_run": ["The DFT code calculated the crystal as relaxed in r²SCAN+rVV10, with no atom moved, in LC-ωPBE, which has no exact exchange at short range and 100% at long range, on PBE."], "in_general": "CAM-B3LYP (Yanai et al., 2004) and LC-ωPBE (Vydrov and Scuseria, 2006) lack a crystal's screening. Spin–orbit coupling and zero-point motion are left out. Allowing for those, in our tests CAM-B3LYP's gaps were 1 to 3 eV too wide in semiconductors and main-group oxides, and LC-ωPBE's 4 to 5, reaching 5 and 7 with partly filled d shells. CAM-B3LYP was within about 1 eV in alkali halides and alkaline-earth fluorides. The DFT code gives the levels and the moments. Our own scripts find the band edges, taking levels between the k-mesh's points from a like hybrid of shorter range."}, "notes": ["The DFT code calculated the crystal as relaxed in r²SCAN+rVV10, with no atom moved, in LC-ωPBE, which has no exact exchange at short range and 100% at long range, on PBE."], "structure": {"cell": {"a": 13.093, "b": 7.417, "c": 17.83}, "sites": [["K", "4a", 0.038, 0.2102, 0], ["K", "4a", 0.0853, 0.1824, 0.2973], ["K", "4a", 0.2121, 0.8024, 0.1504], ["K", "4a", 0.226, 0.6494, 0.8983], ["Nb", "4a", 0.0635, 0.259, 0.7453], ["Nb", "4a", 0.1211, 0.2046, 0.5562], ["S", "4a", 0.0192, 0.4737, 0.6432], ["S", "4a", 0.0221, 0.0237, 0.6498], ["S", "4a", 0.0478, 0.7609, 1.0016], ["S", "4a", 0.0608, 0.4025, 0.4502], ["S", "4a", 0.0836, 0.7463, 0.309], ["S", "4a", 0.1023, 0.5817, 0.7313], ["S", "4a", 0.1636, 0.0113, 0.8003], ["S", "4a", 0.184, 0.2559, 0.8538], ["S", "4a", 0.1904, 0.9745, 0.493], ["S", "4a", 0.2355, 0.415, 0.0725], ["S", "4a", 0.2473, 0.2347, 0.6604]], "relaxed_in": "r²SCAN+rVV10", "starting_structure": "a measured one from the Crystallography Open Database"}, "values": {"band_gap_by_LC-ωPBE_in_eV": 7.22}, "notes_on_the_results": {"notes": ["Band gap (LC-ωPBE): 7.22 eV, direct, at the zone-boundary point k = (0, 0.5, 0). The conduction bands are as low at a point near k = (0.22, 0.5, 0), to within 0.01 eV. r²SCAN+rVV10's own gap is 1.62 eV, and direct. Here k is in the reciprocal axes of the conventional cell."]}, "run_times": {"this_calculation": ["LC-ωPBE single point (68 atoms, 4 k-points): 8.6 min on 32 vCPUs (AMD EPYC).", "The DFT code, double-range-separated hybrid single point with band energies (68 atoms, 4 k-points, bands at 7 k-points): 66 min on 32 vCPUs (AMD EPYC).", "Together these used 40 vCPU-hours."]}}